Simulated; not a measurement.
{"formula": "CeEuNi2Sn4", "space_group": "Amm2", "property": "Mössbauer parameters", "of": {"nucleus": "151Eu"}, "method": {"name": "r²SCAN", "program": "dft", "known_error": "In our tests its isomer shifts missed 26 measured ones by 1.3 mm/s on average, of a range of 14."}, "notes": ["The parameters are for atoms at rest. Velocities are for the γ ray of 21.54 keV. The coupling is eQVzz, for the ground level's tabulated quadrupole moment Q of +903 mb (Stone, IAEA, INDC(NDS)-0833, 2021).", "The isomer shift is against EuF₃, from the density at the nucleus by a straight line that is fitted to the measured shifts of 26 sites. It spreads the shifts of Eu(II) about half as widely again as they are measured. For Eu(III) it has held only in oxides and a fluoride. Beside Cl and Br, r²SCAN left that ion partly divalent, and its shift 4 mm/s too low. We haven't compared this nucleus's calculated couplings with measured ones.", "Spin–orbit coupling is left out, which can move the gradients at and beside Ce, Eu and Sn. In our tests it moved some heavy elements' by next to nothing, and Bi's in Bi₂Se₃ by over half.", "The gradients are those of the magnetic state, whose order, uneven filling of the orbitals or slight distortion can give a site a gradient or an asymmetry that the structure's symmetry forbids.", "In a metal, Eu that is really trivalent or of intermediate valence can come out too nearly divalent, with a shift that is several mm/s too low.", "The remaining notes are on the crystal's structure and ground state.", "r²SCAN leaves the 4f electron of trivalent Ce at the Fermi level, which can make an insulator a metal. A partly filled 4f shell has several states in r²SCAN, and a calculation can end in one that is up to 0.1 eV per atom above the lowest. r²SCAN puts Eu's filled 4f levels too high, which narrows the gap of a compound of divalent Eu or closes it, and its volume can be 5% too small.", "r²SCAN can give a metal moments that are too large, or that the real one lacks, and can choose the wrong order."], "caution": "The crystal's structure or ground state is in some doubt; see the notes after the results.", "values": {"sites": {"Eu": {"isomer_shift_mm_per_s": -10.3, "quadrupole_coupling_mm_per_s": 6.57, "Vzz_1e21_V_per_m2": 5.23, "asymmetry": 0.29, "Vzz_axis": "along c"}}}, "structure": {"cell": {"a": 4.508, "b": 4.496, "c": 18.344}, "sites": [["Ce", "2a", 0, 0, 0], ["Eu", "2b", 0.5, 0, 0.2209], ["Ni", "2a", 0, 0, 0.7943], ["Ni", "2b", 0.5, 0, 0.431], ["Sn", "2a", 0, 0, 0.3619], ["Sn", "2a", 0, 0, 0.6592], ["Sn", "2b", 0.5, 0, 0.5653], ["Sn", "2b", 0.5, 0, 0.861]], "relaxed_in": "r²SCAN", "starting_structure": "a calculated one from the Open Quantum Materials Database"}, "ground_state": {"method": "r²SCAN", "program": "dft", "energy_above_hull_meV_per_atom": 1, "magnetic_order": "antiferromagnetic", "kind_of_order_is_decided_in_this_method": false}, "notes_on_the_results": {"notes": ["No hyperfine field is given, since in our tests at Eu and Gd its contact part was 3 to 8 times the whole measured field.", "The remaining notes are on the crystal's structure and ground state.", "The magnetic order is undecided, since the lowest states are too close to rank with confidence."]}, "run_times": {"this_property": ["r²SCAN single point with electric field gradients, with its SCF unconverged, 4 runs (16 atoms, spin-polarised): from 12 min (240 k-points) to 2.2 h (540 k-points) on 16 vCPUs (AMD EPYC), summing to 3.6 h.", "r²SCAN single point with electric field gradients, 2 runs (16 atoms, spin-polarised): 38 min (240 k-points) and 3.7 h (540 k-points) on 32 vCPUs.", "Together these used 197 vCPU-hours."]}}